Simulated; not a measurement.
{"formula": "Y2Mo3O12", "space_group": "Pba2", "property": "point defect", "of": {"defect": "N on O's site", "site": ["O", "4c", 0.0065, 0.3726, 0.4284]}, "method": {"name": "HSE06 supercell at one k-point, with the atoms held where r²SCAN left them after a search in PBEsol, and corrected for its size", "program": "VASP 6.6.1, with our DFT code for the band gap and the permittivities, and pydefect 0.10.1 for the correction"}, "notes": ["Each charge's spin was chosen at a k-point that splits degenerate levels, and in PBEsol unless another came close there, so a higher one may be the true one. Only the nearest neighbours are listed, so longer bonds may be left out.", "In such a compound of Mo, HSE06's gap may be too wide as well as too narrow, and the levels' depths err with it.", "The remaining notes are on the crystal's structure and ground state.", "A real form can lie above another if it is made at high pressure or temperature. DFT can also misrank two forms, as r²SCAN puts rutile above anatase, and hcp Co above bcc.", "In a wide-gap oxide of Ti, V, Nb, Ta, Mo or W, the gap in r²SCAN is typically 0 to 15% below the measured edge of absorption, by our tests."], "caution": "Some of these results are doubtful; see the notes after them.", "values": {"host_band_gap_eV": 5.03, "stable_charges": [1, 0, -1], "transition_levels": [{"charges": "+1/0", "above_valence_band_eV": 0.86, "below_conduction_band_eV": 4.17}, {"charges": "0/-1", "above_valence_band_eV": 2.32, "below_conduction_band_eV": 2.72}]}, "structure": {"cell": {"a": 10.319, "b": 10.353, "c": 10.601}, "sites": [["Y", "4c", 0.0067, 0.1876, 0], ["Y", "4c", 0.1878, 0.5038, 0.4744], ["Mo", "4c", 0.0026, 0.7937, 0.38], ["Mo", "4c", 0.205, 0.5119, 0.0936], ["Mo", "4c", 0.2422, 0.7563, 0.7368], ["O", "4c", 0.0065, 0.3726, 0.4284], ["O", "4c", 0.0224, 0.1951, 0.2166], ["O", "4c", 0.1188, 0.1168, 0.4566], ["O", "4c", 0.1141, 0.3854, 0.0278], ["O", "4c", 0.122, 0.8291, 0.8306], ["O", "4c", 0.1279, 0.9945, 0.0476], ["O", "4c", 0.1446, 0.1807, 0.837], ["O", "4c", 0.1546, 0.665, 0.0419], ["O", "4c", 0.1589, 0.8475, 0.4185], ["O", "4c", 0.1695, 0.6421, 0.6363], ["O", "4c", 0.1823, 0.3746, 0.6427], ["O", "4c", 0.1921, 0.5105, 0.2583]], "relaxed_in": "r²SCAN", "starting_structure": "a measured one from the Crystallography Open Database"}, "ground_state": {"method": "r²SCAN", "program": "our DFT code", "energy_above_hull_meV_per_atom": 7, "magnetic_order": "none"}, "notes_on_the_results": {"notes": ["Charges from +1 to −1 were calculated, in a supercell of 68 atoms whose images lie 10.3 Å apart. There, at one mean-value k-point, away from Γ, VASP relaxed eleven defect structures with PBEsol, and then, with r²SCAN, the best at each charge that the defect held. A relaxation stops, often at its first step in the second functional, once it is predicted to gain under 4 meV more in the first or 8 meV in the second, and that gain is counted. One that runs out of steps may have up to 50 meV left. The size correction (after Kumagai and Oba) uses a static permittivity of 8.2 to 8.4 by axis. Of three sites it is on the one that is lowest at a charge of −1, by 0.12 and 0.52 eV in PBEsol. Its other charges were started only there, and on another site its levels may differ. Of the twelve sites that O has, only three were calculated.", "VASP then ran HSE06 on three of the defect's structures and on the perfect cell, with the atoms held. Those are the states that were stable in r²SCAN or might become so, and the hybrid hasn't tested any other charge. The valence-band top is the perfect cell's highest level, moved by r²SCAN's step from its k-point to the true top, and the gap of 5.0 eV is HSE06's by our DFT code.", "As the Fermi level rises through the gap, the defect's charge goes from +1 to 0, then −1. (+1/0) lies 0.86 eV above the valence-band top and 4.17 eV below the conduction-band bottom. (0/−1) lies 2.32 eV above the valence-band top and 2.72 eV below the conduction-band bottom.", "Counting from the valence-band top, the study from r²SCAN's energies, in the same gap, has (+1/0) at 0.94 eV; (0/−1) at 2.34 eV.", "At a charge of −1, it has 1 Mo at 1.76 Å and 2 Y at 2.32 to 2.37 Å, where O had 1 Mo at 1.80 Å and 2 Y at 2.36 to 2.43 Å. At a charge of 0, with one unpaired electron and 64% of the atoms' spin on one N, it has 1 Mo at 1.86 Å and 2 Y at 2.42 to 2.46 Å, where O had 1 Mo at 1.80 Å and 2 Y at 2.36 to 2.43 Å. At a charge of +1, with two unpaired electrons and 59% of the atoms' spin on one N, it has 1 Mo at 1.93 Å and 2 Y at 2.52 to 2.59 Å, where O had 1 Mo at 1.80 Å and 2 Y at 2.36 to 2.43 Å.", "At a charge of +1, HSE06 leaves a force of 1.0 eV/Å, net of any in the perfect cell, on an atom, so that state might gain up to some tenths of an eV by relaxing.", "The remaining notes are on the crystal's structure and ground state.", "The crystal lies 7 meV per atom above another structure of this formula, one built by analogy with a form of Sm₂Mo₃O₁₂, in space group C2/c."], "on_the_method": {"known_error": "Only two deep acceptors' levels were checked, which were 0.06 and 0.13 eV deeper than measured."}}, "run_times": {"this_property": ["Our DFT code, r²SCAN single point (68 atoms, 3×3×3 k-mesh): 26 s on 16 vCPUs (AMD EPYC).", "Our DFT code, HSE06 single point with band energies (68 atoms, 4 k-points, bands at 2 k-points): 5.6 min on 32 vCPUs (AMD EPYC).", "Our DFT code, r²SCAN single point with band energies (68 atoms, 3×3×3 k-mesh, bands at 4 k-points): 28 s on 16 vCPUs (AMD EPYC).", "Our DFT code, r²SCAN DFPT Γ-point phonons, permittivity and Born charges with their ground state (68 atoms, 3×3×3 k-mesh, further k-points of its own for the field's response): 20 min on 16 vCPUs (AMD EPYC).", "pydefect, finite-size charge corrections, 13 runs: 2 to 4 s each on 4 vCPUs, summing to 30 s.", "Its runs, timed or not, include those on the perfect crystal, and the semilocal search for the defect's structures."]}}